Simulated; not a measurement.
{"formula": "Sc5Co2Ni", "space_group": "I4/mcm", "property": "a calculation that gave no result", "of": {"calculation": "the spins' linear response", "settings": {"transition": "Curie", "functional": "r2SCAN"}}, "method": {"name": "the spins' linear response, for the crystal as relaxed in r²SCAN", "program": "dft"}, "notes": ["The remaining notes are on the crystal's structure and ground state.", "r²SCAN puts the magnetic metals Cr, Fe and Co too low in energy beside many of their compounds, so one that has been made can seem unstable, most of all where that element is among its competing phases.", "r²SCAN can give a metal moments that are too large, or that the real one lacks, and can choose the wrong order."], "structure": {"cell": {"a": 6.575, "c": 13.462}, "sites": [["Sc", "4c", 0, 0, 0], ["Sc", "16l", 0.1779, 0.6779, 0.1449], ["Co", "8h", 0.3837, 0.8837, 0], ["Ni", "4a", 0, 0, 0.25]], "relaxed_in": "r²SCAN", "starting_structure": "a calculated one from the Alexandria database"}, "ground_state": {"method": "r²SCAN", "program": "dft", "energy_above_hull_meV_per_atom": 75, "magnetic_order": "ferrimagnetic"}, "notes_on_the_results": {"notes": ["The calculation in r²SCAN gave no ordering temperature. The response couldn't be completed, as happens where a moment dies on the finer mesh or the state is unstable, so there are no values."]}, "run_times": {"this_calculation": ["r²SCAN single point (16 atoms, 75 k-points, spin-polarised, light settings): 20 s on 4 vCPUs (Intel Xeon).", "r²SCAN single point with exchange couplings, stopped by an error (16 atoms, 432 k-points, spin-polarised): 4.5 min on 16 vCPUs (AMD EPYC).", "Together these used 74 vCPU-minutes."]}}